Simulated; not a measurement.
{"formula": "Ni3Al", "space_group": "Pm-3m", "property": "phonon-limited electrical resistivity", "method": {"name": "An attempt at harmonic phonons and their coupling to each spin's electrons by linear response in PBEsol, without spin–orbit coupling, and then at the Boltzmann equation with the spins held as they came out, whose result our own script scales to the converged plasma energies", "program": "dft"}, "notes": ["Magnons and disorder of the spins are left out. They add to the resistivity and mix the two spins' currents, the more so the nearer the ordering temperature is, which isn't calculated here.", "These numbers are for spins that are held in order, which can itself make directions differ. If the real crystal orders only below 300 K, or not at all, then at 300 K its current isn't polarised, and any disordered moments may scatter more than the phonons do.", "It's in PBEsol since we don't run r²SCAN's linear response on magnets.", "The remaining notes are on the crystal's structure and ground state.", "r²SCAN can give a metal moments that are too large, or that the real one lacks, and can choose the wrong order."], "caution": "Some of these results are doubtful; see the notes after them.", "values": {"resistivity_300K_microohm_cm": null}, "structure": {"cell": {"a": 3.526}, "sites": [["Ni", "3c", 0, 0.5, 0.5], ["Al", "1a", 0, 0, 0]], "relaxed_in": "r²SCAN", "starting_structure": "a calculated one from the Materials Project"}, "measured": ["The measured Curie temperature is 41 K, on stoichiometric samples (Bernhoeft et al., Journal of Applied Physics, 1982).", "The measured resistivity is 32.59 μΩ cm, at an unstated temperature (quoted by Wikipedia).", "A measured resistivity includes scattering by defects, and in a magnet by spins."], "ground_state": {"method": "r²SCAN", "program": "dft", "energy_above_hull_meV_per_atom": 0, "magnetic_order": "ferromagnetic"}, "notes_on_the_results": {"notes": ["No value is given. Its moments change by 21% with the smearing and k-points of the linear response, so they are too fragile for it.", "Its Fermi surface has features that are too fine for the mesh. The run's numbers follow all the same. They may be far off.", "The DFT code relaxed the crystal again in PBEsol, starting from the ground state's magnetic order, where its volume is 0.6% smaller. The moments within its atoms' spheres are 30% below the ground state's, and its net moment is 0.70 μB per formula unit, against the ground state's 0.90. Linear response gave its harmonic phonons and their coupling to each spin's electrons, on a mesh that stands for a supercell 12 Å wide.", "With the spins held as they came out, the Boltzmann equation gives a perfect crystal 12.2 μΩ cm from phonons at 300 K. The mean free path, weighted by the current, is 11.8 nm.", "Carriers, in PBEsol: those of the majority spin have a plasma energy of 2.92 eV and 0.33 states per eV per atom, with λ = 0.10 and λ_tr = 0.17. Those of the minority have a plasma energy of 3.23 eV and 0.74 states per eV per atom, with λ = 0.28 and λ_tr = 0.34. λ_tr counts each collision by how much it turns the current.", "By Ziman's formula, each spin's conductivity goes as its plasma energy squared over λ_tr. If only phonons scatter, and no collision flips a spin, the current's spin polarisation is then +22%.", "By Drude's formula, the resistivity is scaled from the plasma energies on the Fermi surface's mesh to the converged ones. On half as many points along each axis of that mesh, it differs by 1%. For a spin that carries much of the current, the density of states on the mesh for the Fermi surface is 17% above the converged one, so λ is probably about as much too high. The phonons' own mesh wasn't refined."], "on_the_method": {"known_error": "It leaves out magnons and disorder of the spins, and in our tests it gave 0.24 to 0.79 times the measured resistivities of seven magnets that are ordered at 300 K, and Fe's current a polarisation of 21%, against 77% measured in a film (arXiv:2412.20531). Those runs had passed the checks that this one failed."}}, "run_times": {"this_property": ["PBEsol single point (4 atoms, 256 k-points, spin-polarised): 5 s on 4 vCPUs (AMD EPYC).", "PBEsol relaxation, 2 runs (4 atoms, spin-polarised): 3 s (864 k-points, 5 steps) and 13 s (5,324 k-points, 4 steps) on 4 vCPUs.", "PBEsol DFPT electron–phonon coupling with its ground state and Boltzmann resistivity (4 atoms, 864 k-points, 32-point q-mesh, 16,384-point fine k- and q-mesh, spin-polarised): 7.9 min on 16 vCPUs (Intel Xeon).", "Together these used 2.1 vCPU-hours."]}}